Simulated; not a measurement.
{"formula": "TlSb", "space_group": "C2/m", "property": "plasma frequency and Fermi velocity", "method": {"name": "r²SCAN+rVV10", "program": "The DFT code and BoltzTraP2 26.3.1", "known_error": "In our tests on 28 metals, its plasma frequencies missed the measured ones by 13% in the median and were mostly too high, most of all in the magnets Fe and FeSn, at 1.7 and 2.6 times the measured."}, "notes": ["BoltzTraP2 interpolated the bands from 524 irreducible k-points. The sums over the Fermi surface are at 300 K, without spin–orbit coupling. The plasma frequency is Drude's, unscreened. All electrons are taken to have one mean free path λ, which isn't calculated. Correlations that make electrons heavier are left out."], "values": {"plasma_frequency_eV": 4.04, "rms_fermi_velocity_1e5_m_per_s": 8.12, "resistivity_times_mean_free_path_1e-16_ohm_m2": 26.0, "lowest_plasma_frequency_eV": 3.02, "highest_plasma_frequency_eV": 4.54, "resistivity_times_mean_free_path_along_best_axis_1e-16_ohm_m2": 22.1, "resistivity_times_mean_free_path_along_worst_axis_1e-16_ohm_m2": 39.4}, "structure": {"cell": {"a": 12.651, "b": 4.065, "c": 5.167, "beta": 108.51}, "sites": [["Tl", "4i", 0.0994, 0, 0.315], ["Sb", "4i", 0.3304, 0, 0.1339]], "relaxed_in": "r²SCAN+rVV10", "starting_structure": "a calculated one from the Alexandria database"}, "ground_state": {"method": "r²SCAN+rVV10", "program": "dft", "energy_above_hull_meV_per_atom": 31, "magnetic_order": "none"}, "notes_on_the_results": {"notes": ["The plasma frequency is 4.54 eV along b, 4.38 at 15° from the normal to the ab plane and 3.02 at 15° from a, with a root mean square of 4.04. On their own k-mesh, these sums have 0.30 states per eV and atom at the Fermi level.", "The resistivity times λ is 22.1 × 10⁻¹⁶ Ω m² along b, 22.2 at 15° from the normal to the ab plane and 39.4 at 15° from a, with a harmonic mean of 26.0."]}, "run_times": {"this_property": ["r²SCAN+rVV10 single point with band energies (4 atoms, 384 k-points, bands at 165 k-points): 10 s on 4 vCPUs (AMD EPYC).", "r²SCAN+rVV10 single point with band energies, 2 runs (4 atoms, 384 k-points): 9 s (bands at 320 k-points) and 13 s (bands at 524 k-points) on 16 vCPUs (Intel Xeon).", "BoltzTraP2, band interpolation and Boltzmann transport, 2 runs (4 atoms): 13 s (3 bands, 165 irreducible k-points) and 13 s (4 bands, 524 irreducible k-points) on 4 vCPUs (AMD EPYC).", "Together these used 8.3 vCPU-minutes."]}}